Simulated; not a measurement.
{"formula": "Ti5WAl2", "space_group": "I4/mmm", "property": "magnetic moments under pressure", "method": {"name": "r²SCAN, from cells of slightly less and more volume with the shape and atoms relaxed, at 0 K", "program": "dft", "known_error": "In our tests of r²SCAN on three strongly magnetic metals, the net moment's fall with pressure was within 12% of the measured one in two of them, but three times too small in YFe₂, and in 29 crystals whose d ln m/d ln V was 1 or more, another meta-GGA found no magnetic order in half, and typically differed by a factor of two in the rest."}, "notes": ["The values leave out spin–orbit coupling.", "The remaining notes are on the crystal's structure and ground state.", "r²SCAN can give a metal moments that are too large, or that the real one lacks, and can choose the wrong order."], "caution": "The crystal's structure or ground state is in some doubt; see the notes after the results.", "values": {"log_moment_slope_with_log_volume": 1.02, "hydrostatic_bulk_modulus_GPa": 133}, "structure": {"cell": {"a": 4.625, "c": 12.299}, "sites": [["Ti", "2a", 0, 0, 0], ["Ti", "8g", 0, 0.5, 0.1206], ["W", "2b", 0, 0, 0.5], ["Al", "4e", 0, 0, 0.2519]], "relaxed_in": "r²SCAN", "starting_structure": "a calculated one from the Alexandria database"}, "ground_state": {"method": "r²SCAN", "program": "dft", "energy_above_hull_meV_per_atom": 36, "magnetic_order": "antiferromagnetic"}, "notes_on_the_results": {"notes": ["With 2% less and more volume (steps of 0.02 in ln V), and the shape and atoms relaxed, in the same magnetic order, the pressure changes by +2.77 and −2.56 GPa, which is a bulk modulus of 133 GPa. Each 1% of volume changes a by 0.31% and c by 0.38%.", "The integral of the spin density's size, which is 0.30 μB per atom, changes by −2.08% when squeezed and by +1.98% when stretched, so d ln m/d ln V is 1.02.", "The remaining notes are on the crystal's structure and ground state.", "In its magnetic order, a distortion strains the crystal by up to 0.2%, which is averaged out in the structure that is given."]}, "run_times": {"this_property": ["r²SCAN relaxation in a fixed cell, 6 runs (16 atoms, 320 k-points, spin-polarised): from 23 s (1 step) to 1.8 min (3 steps) on 16 vCPUs, summing to 5.8 min."]}}